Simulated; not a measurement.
{"formula": "Ba3Sn2Ge2", "space_group": "Immm", "property": "electric field gradients and quadrupole couplings", "method": {"name": "r²SCAN", "program": "dft", "known_error": "In our tests on 74 crystals, 83 quadrupole couplings of various elements lay typically 10% from the measured ones, and within 25% four times in five, though small ones can be far off."}, "notes": ["The gradients are for atoms at rest. Vzz is the tensor's principal value of largest size. A coupling is the size of eQVzz/h, for the isotope's tabulated quadrupole moment Q (Stone, IAEA, INDC(NDS)-0833, 2021). A site's number counts its element's sites in the structure's order.", "Spin–orbit coupling is left out, which can move the gradients at and beside Sn. In our tests it moved some heavy elements' by next to nothing, and Bi's in Bi₂Se₃ by over half."], "caution": "Some of these results are doubtful; see the notes after them.", "values": {"sites": {"Ba1": {"Vzz_1e21_V_per_m2": 0.68, "asymmetry": 0.93, "Vzz_axis": "along c", "isotope": "137Ba", "quadrupole_coupling_size_MHz": 3.86, "highest_NQR_line_MHz": 2.19}, "Ba2": {"Vzz_1e21_V_per_m2": 3.47, "asymmetry": 0.57, "Vzz_axis": "along c (towards a neighbouring Sn)", "isotope": "137Ba", "quadrupole_coupling_size_MHz": 19.8, "highest_NQR_line_MHz": 10.4}, "Sn": {"Vzz_1e21_V_per_m2": -19.9, "asymmetry": 0.43}, "Ge": {"Vzz_1e21_V_per_m2": -10.8, "asymmetry": 0.05, "isotope": "73Ge", "quadrupole_coupling_size_MHz": 51.4, "highest_NQR_line_MHz": 8.57}}}, "structure": {"cell": {"a": 4.564, "b": 5.213, "c": 20.342}, "sites": [["Ba", "2a", 0, 0, 0], ["Ba", "4j", 0.5, 0, 0.1788], ["Sn", "4j", 0.5, 0, 0.3609], ["Ge", "4i", 0, 0, 0.4371]], "relaxed_in": "r²SCAN", "starting_structure": "a calculated one from the Alexandria database"}, "ground_state": {"method": "r²SCAN", "program": "dft", "energy_above_hull_meV_per_atom": 71, "magnetic_order": "none"}, "notes_on_the_results": {"notes": ["At Sn and Ge, a coarser mesh of k-points may change the gradient by up to a quarter, or by 0.04 × 10²¹ V/m² where it is small.", "Where the asymmetry is near 1, Vzz's sign and axis say little."]}, "run_times": {"this_property": ["r²SCAN single point with electric field gradients, 2 runs (7 atoms): 12 s (784 k-points) and 15 s (1,600 k-points) on 16 vCPUs (AMD EPYC)."]}}